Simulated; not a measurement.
{"fragment": "CH3CH2CH2C", "formula": "C4H7", "face": "θ-CuAl₂(101)", "about": "Part of a network of reactions for the thermal atomic layer deposition of CuAl2 on itself. The slab was cut from the crystal at rev-vdW-DF2's lattice (a = 6.044, c = 4.870 Å), and is 6.3 Å thick, with its lowest 42% of atoms held and Al and Cu outermost. In rev-vdW-DF2 its surface energy is 20% above that of the lowest face that was tried, (001), at chemical potentials midway between those of the film's equilibria with its two neighbouring solids. In rev-vdW-DF2's tests of this slab with Cl, CO and an adatom, a finer k-mesh than the energies' moved an energy of adsorption by up to 0.03 eV (2.5%), a wider cell (where the site was the same) by 0.01 eV (1.1%), and more held layers by 0.11 eV (10.4%), where the percentages are of those energies' mean size. By rev-vdW-DF2's static energies this ending would take up more Al even at the film's Al-poor limit, so a lone fragment here binds to a face that would probably be partly covered. The film is taken to be this form of the crystal, though it may grow in another, or be amorphous.", "method": "Plane-wave PAW DFT. rev-vdW-DF2 made the structures and vibrations, from starts that learned potentials proposed, and r²SCAN+rVV10, optB88-vdW and RPBE are single points on those structures. optB88-vdW is close kin to rev-vdW-DF2, so their agreement shows little, and RPBE has no dispersion, so it binds large fragments too weakly. A star marks what is adsorbed. Each fragment is alone in its cell on a clean face, where a film that grows is crowded and rough. Energies are electronic, with no zero-point energy unless they say so. The slab is Al48Cu24, with its lowest 30 atoms held, in a cell of 1.41 nm² by 25 Å, with a dipole correction. Its k-mesh is 2×2 shifted for structures and 3×3 shifted for energies, which are extrapolated from a Gaussian smearing of 0.2 eV. Each energy had a search for lower electronic states. rev-vdW-DF2's also tested for a magnet, and the other methods have spin only where it found one. Free molecules and solids were relaxed in rev-vdW-DF2 too, in cells and meshes of their own, and each method has one cutoff for them and the slab. Atoms count as bonded within 1.22 times the sum of their covalent radii plus 0.1 Å, and hollows of different stacking aren't told apart. Wavenumbers are with the slab held still, so by the reduced mass the stretch of a bond to one of its atoms is too low, by up to about half where that atom is much the lighter.", "search": "The learned potential PET-MAD relaxed 112 starts, which were made by docking it at random sites. It then tried 64 changes to the lowest. Another learned potential relaxed 144 more starts. DFT relaxed 5 of the proposed structures.", "known_errors": ["Against 9 binding energies of H, O and small molecules on Ru, Rh and Ir, derived from measurements, the mean absolute error was 0.33 eV (29% of the mean size) in rev-vdW-DF2, 0.49 (43%) in r²SCAN+rVV10, 0.33 (29%) in optB88-vdW and 0.29 (25%) in RPBE. In rev-vdW-DF2, all of them were too strong. RPBE's error is mostly that of NH₃ and two alkanes, which it binds too weakly or not at all. In rev-vdW-DF2, 7 differences between them of over 0.2 eV (0.61 on average) were 25% off, and 100% had the right sign. So rev-vdW-DF2 missed our pass mark (0.2 eV and 25%, with differences under 50% off and 85% right in sign). Trends between faces are barely tested. No measured case had a halogen, a precursor or a large ligand, or was on Mo or a compound.", "A random 75 early fragments were searched again, about three times as hard and from another seed. In rev-vdW-DF2 that found a state over 0.1 eV lower (3% of a mean formation energy) in 6 of them, by at most 0.8 eV. The larger ones among them had had about 50 to 65 starts on PET-MAD, where later ones have 112."], "first_starts_that_became_something_else_on_PET-MAD": {"CH3CH2CHCH*": 2, "CH3CH2CCH* + H*": 1}, "formation_energy_eV": {"reaction": "4 CH4(g) → CH3CH2CH2C* + 4.5 H2(g)", "rev-vdW-DF2": 3.51, "r²SCAN+rVV10": 3.85, "optB88-vdW": 3.44, "RPBE": 4.63, "range": "1.19 eV, 31% of their mean size (0.41 eV without RPBE)", "signs": "agree"}, "in_rev-vdW-DF2": {"bonded": "C to 2 Al and 1 Cu", "bonds_to_the_slab_Å": {"C1–Al(s)": [1.96, 1.99], "C1–Cu(s)": [1.96]}, "own_bonds_Å": {"C1–C2": 1.51, "C2–C5": 1.54, "C5–C8": 1.52}, "bader_charge_e": -1.56, "bader_charges_e": {"C1": -1.58, "C2": 0.07, "C5": 0.06, "C8": 0.02}, "work_function_eV": {"clean": 4.6, "with_it": 4.39}, "d_band_centre_of_the_bonded_atoms_when_clean_eV": -3.3, "largest_move_of_a_slab_atom_Å": 0.26, "wavenumbers_cm-1": "38 52 104 143 196 265 349 396 444 547 748 832 853 985 1034 1054 1076 1201 1232 1287 1319 1352 1405 1420 1435 1443 2870 2892 2899 2914 2949 2970 3001", "poses_and_their_eV_above_it_on_the_structures_mesh": [["C to 3 Al and 1 Cu", 0.0], ["C to 2 Al and 1 Cu", 0.0], ["C to 2 Al and 1 Cu", 0.03], ["C to 2 Al and 1 Cu", 0.08]], "structure_Å": "C1 0.00 0.00 0.87; C2 -0.30 0.10 2.35; H3 -0.16 -0.88 2.83; H4 -1.37 0.35 2.49; C5 0.53 1.14 3.12; H6 0.33 2.14 2.70; H7 0.17 1.16 4.16; C8 2.03 0.88 3.11; H9 2.57 1.60 3.75; H10 2.47 1.00 2.10; H11 2.27 -0.13 3.46; Al(s) -1.06 -1.00 -0.48; Cu(s) 0.02 1.58 -0.29; Al(s) 1.68 -0.51 0.00"}, "run_times": ["a search for a fragment's poses with the learned potential PET-MAD (83 atoms): 617 s on 16 vCPUs (Intel Xeon).", "relaxations with a learned potential, and not DFT (83 atoms): 18 s on one shared H100.", "rev-vdW-DF2 relaxation of a slab, 6 runs (72 to 83 atoms): 53 to 506 s each on 16 vCPUs (AMD EPYC, Intel Xeon).", "rev-vdW-DF2 single point on a slab, with a search for lower electronic states, 4 runs (72 to 83 atoms): 18 to 314 s each on 16 vCPUs (AMD EPYC, Intel Xeon).", "r²SCAN+rVV10 single point on a slab, with a search for lower electronic states, 2 runs (72 to 83 atoms): 322 to 472 s each on 16 vCPUs (Intel Xeon).", "optB88-vdW single point on a slab, with a search for lower electronic states, 2 runs (72 to 83 atoms): 32 to 57 s each on 16 vCPUs (Intel Xeon).", "RPBE single point on a slab, with a search for lower electronic states, 2 runs (72 to 83 atoms): 27 to 46 s each on 16 vCPUs (AMD EPYC, Intel Xeon).", "rev-vdW-DF2 force constants of an adsorbate by finite differences in the DFT code, 2 runs (83 atoms): 641 to 1,073 s each on 16 vCPUs (Intel Xeon)."]}